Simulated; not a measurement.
{"formula": "BaSi2O5", "space_group": "C2/c", "property": "pair of antisites", "of": {"defect": "Ba and Si on each other's sites", "charge": 0}, "method": {"name": "r²SCAN supercell, relaxed in a fixed cell", "program": "dft", "known_error": "It wasn't checked against measurement; in seven tests a larger cell changed it by up to 0.34 eV, and may change it by more where the two atoms aren't neighbours or leave their sites."}, "notes": ["Only the neutral defect was calculated, though in a crystal with a gap a charged one may cost less.", "An element's sites are numbered in the order in which the structure lists them.", "The remaining notes are on the crystal's structure and ground state.", "The gap in r²SCAN is typically 20 to 30% too narrow, by our tests."], "values": {"energy_to_exchange_two_nearby_atoms_eV": null}, "structure": {"cell": {"a": 23.231, "b": 4.657, "c": 13.655, "beta": 97.53}, "sites": [["Ba", "4a", 0, 0, 0], ["Ba", "8f", 0.1638, 0.4523, 0.4362], ["Si", "8f", 0.0664, 0.1069, 0.7711], ["Si", "8f", 0.1022, 0.4116, 0.1504], ["Si", "8f", 0.237, 0.3758, 0.1795], ["O", "4e", 0, 0.77, 0.25], ["O", "8f", 0.0705, 0.4665, 0.5498], ["O", "8f", 0.0693, 0.1217, 0.1807], ["O", "8f", 0.0864, 0.0064, 0.3789], ["O", "8f", 0.1077, 0.3792, 0.7476], ["O", "8f", 0.1687, 0.322, 0.1355], ["O", "8f", 0.2297, 0.0072, 0.9061], ["O", "8f", 0.2369, 0.4354, 0.7806]], "relaxed_in": "r²SCAN", "starting_structure": "a measured one from the Crystallography Open Database"}, "ground_state": {"method": "r²SCAN", "program": "dft", "energy_above_hull_meV_per_atom": 0, "magnetic_order": "none"}, "notes_on_the_results": {"notes": ["Its energy isn't settled. Of the 42 atoms over 5.0 Å away, it moves 12 by more than the 0.5 Å that is allowed. The largest such move is O's 1.36 Å, so the supercell may be too small for it, or the crystal unstable. In a supercell of 96 atoms that repeats every 9.3 Å, the calculation gave 4.62 eV for the exchange of Ba2–Si1 (3.96 Å). A lone swap's energy in this crystal may be very different, so nothing here counts as a value. A learned potential (PET-OMat) gave DFT its first guess."]}, "run_times": {"this_property": ["The learned potential PET-OMat, relaxations of a supercell with an antisite pair (96 atoms, 13 defect positions): 4.8 min on 16 vCPUs (AMD EPYC).", "r²SCAN relaxation in a fixed cell, 3 runs (96 atoms, 4 k-points): from 68 s (14 steps) to 94 s (17 steps) on 16 vCPUs (AMD EPYC), summing to 4.0 min.", "r²SCAN single point, 6 runs (96 atoms): from 30 s (4 k-points, spin-polarised) to 55 s (12 k-points) on 16 vCPUs (AMD EPYC), summing to 4.1 min.", "r²SCAN single point, 2 runs (48 atoms): 23 s (8 k-points) and 54 s (24 k-points) on 4 vCPUs (Intel Xeon).", "Together these used 3.5 vCPU-hours.", "Its runs, timed or not, include those on the perfect crystal."]}}